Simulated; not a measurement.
{"material": "amorphous Si₅₂B₄₈ oxynitride with 21% N", "family": "silicate glasses and oxynitrides", "design": {"base": "B", "second": "Si", "second_percent": 52, "third": null, "third_percent": 0, "fourth": null, "fourth_percent": 0, "nitrogen": 21}, "nominal_atomic_percent": {"B": 18.51, "N": 12.9, "O": 48.53, "Si": 20.06}, "method": "One cell of this glass, which learned potentials quenched from the melt and DFT then relaxed. One cell's values scatter about the glass's. Springs kept the hot anions from pairing. So fast a quench leaves more disorder than a real glass has, and the composition may really crystallise or unmix. VASP then calculated the cells in r²SCAN+rVV10 at one k-point, without spin. A learned potential proposes how the ions follow a strain or a field, and directions in which it slides are pinned. That can leave one cell's modulus a fifth too high. The moduli are Voigt's averages, an upper bound. Neighbours are counted within 1.32 times the cation's usual distance to its three nearest anions, and their means are over the cations. The mean bond length averages each kind of bond's median. The formation energy is from the elements' crystals and molecules, with no correction. The electrons' responses are plain r²SCAN's. The spectrum is of independent electrons on a finer mesh, with the empty bands raised by HSE06's shift. Tauc's line is fitted where α is 30,000 to 200,000 per cm, and no gap is given where it ends well below the cells' lowest transitions. The index is at 633 nm, from ε∞ in a finite field, with that spectrum's dispersion.", "check_against_measurements": {"summary": "Against measurements on dense films and bulk glasses of oxides and oxynitrides, this method's mean error, and its root-mean-square error in a change, were: density 1% low and 5% (45 cases); Young's modulus 18% low and 21% (29 cases); index 1% high and 3% (34 cases); dielectric constant κ 3% low and 37% (76 cases); Tauc gap 13% low and 23% (31 cases, and 1 with no value). Over amorphous materials of all sorts, they were 1% high and 2% for 50 bond lengths, and 1% high and 13% for 53 coordination numbers. No formation energy or thermal conductivity was compared.", "properties": {"density": {"bar": "met", "least_change_taken_as_resolved": "12%"}, "Young's modulus": {"bar": "missed, with an error in a change of 21% (23% among films), against a bar of 11% and 64% for predicting no change", "least_change_taken_as_resolved": "26%"}, "refractive index": {"bar": "missed, with an error in a change of 4.1% among films, against a bar of 3.5% and 19% for predicting no change", "least_change_taken_as_resolved": "7%"}, "dielectric constant κ": {"bar": "missed, with an error in a change of 37% (45% among films), against a bar of 15% and 90% for predicting no change", "least_change_taken_as_resolved": "57%"}, "Tauc gap": {"bar": "missed, with an error in a change of 23%, against a bar of 9% and 39% for predicting no change", "least_change_taken_as_resolved": "26%"}, "mean bond length": {"bar": "missed, with an error in a change of 2.7% among films, against a bar of 2% and 22% for predicting no change", "least_change_taken_as_resolved": "4%"}, "mean coordination number": {"bar": "missed, with an error in a change of 13% (15% among films), against a bar of 10% and 69% for predicting no change", "least_change_taken_as_resolved": "17%"}}}, "caution": "Some of these results are doubtful; see the notes after them.", "atoms_in_the_cell": {"B": 19, "N": 13, "O": 49, "Si": 20}, "density_g_per_cm3": 2.172, "youngs_modulus_gpa": 68.108, "mean_coordination": 3.462, "mean_bond_length_angstrom": 1.546, "formation_energy_ev_per_atom": -2.349, "static_dielectric_constant": 4.166, "refractive_index": 1.555, "bulk_modulus_gpa": 52.125, "shear_modulus_gpa": 26.558, "electronic_dielectric_constant": 2.382, "hse06_gap_between_levels_at_gamma_ev": 5.977, "failures": [], "structure_from_the_learned_potential": {"cubic_cell_side_angstrom": 10.965, "positions_angstrom": {"B": [[1.489, 8.015, 5.073], [10.938, 9.697, 5.329], [10.302, 6.922, 3.986], [2.222, 8.923, 0.091], [2.535, 5.927, 4.918], [8.294, 8.168, 3.143], [1.602, 6.519, 0.366], [5.114, 0.091, 2.131], [2.83, 1.783, 4.711], [0.457, 9.091, 7.079], [9.087, 10.248, 6.839], [2.941, 3.7, 7.726], [9.564, 10.18, 3.405], [4.474, 5.808, 8.21], [7.686, 0.208, 8.594], [3.138, 7.709, 1.946], [2.048, 5.878, 8.231], [1.09, 7.858, 9.144], [0.053, 4.593, 10.271]], "N": [[4.029, 2.608, 4.732], [8.223, 9.968, 7.967], [4.254, 7.932, 2.885], [3.167, 5.089, 8.113], [10.119, 9.346, 6.467], [1.513, 7.77, 10.55], [0.906, 9.14, 8.45], [9.647, 5.002, 9.884], [4.563, 1.17, 2.512], [1.052, 6.67, 8.364], [2.518, 6.447, 1.538], [1.252, 9.198, 5.819], [2.736, 7.318, 5.166]], "O": [[9.116, 0.457, 6.107], [1.899, 1.999, 3.751], [3.968, 2.874, 7.487], [6.047, 3.453, 3.044], [3.221, 10.39, 7.761], [5.491, 7.348, 4.996], [9.345, 7.297, 3.072], [8.493, 9.387, 3.743], [5.728, 9.959, 1.782], [6.642, 2.005, 0.928], [0.901, 5.385, 0.04], [5.073, 0.771, 6.442], [1.352, 0.946, 8.934], [10.275, 2.112, 7.845], [7.063, 5.718, 10.42], [7.254, 0.337, 9.891], [10.839, 2.243, 2.278], [0.526, 3.342, 9.921], [2.5, 10.042, 10.33], [2.609, 0.769, 5.599], [6.178, 3.244, 6.381], [7.904, 4.904, 7.814], [9.529, 10.844, 2.228], [3.668, 3.745, 2.077], [4.157, 9.574, 5.272], [3.287, 5.338, 3.96], [8.354, 2.155, 2.853], [5.252, 5.869, 7.114], [9.148, 1.56, 0.34], [10.695, 10.298, 4.155], [2.765, 8.877, 1.336], [7.153, 7.78, 6.837], [8.062, 4.213, 1.265], [7.765, 1.412, 7.939], [1.551, 5.269, 5.604], [1.658, 3.241, 7.627], [7.651, 3.149, 9.876], [7.083, 7.835, 2.619], [9.152, 7.192, 8.318], [10.044, 5.813, 4.713], [1.191, 4.398, 2.723], [4.769, 6.432, 9.376], [8.632, 3.106, 6.032], [5.496, 7.604, 0.574], [10.937, 3.389, 4.826], [6.896, 8.127, 9.42], [10.36, 4.948, 7.116], [7.211, 5.446, 5.448], [0.525, 7.594, 4.14]], "Si": [[7.648, 1.724, 10.658], [9.354, 5.562, 8.257], [7.242, 3.029, 2.065], [8.135, 4.525, 10.616], [4.86, 2.376, 6.219], [7.472, 4.167, 6.413], [3.75, 10.778, 6.277], [6.315, 6.622, 6.124], [8.975, 1.828, 6.943], [4.142, 8.097, 4.587], [2.002, 10.424, 8.838], [4.552, 2.745, 3.062], [2.693, 4.972, 2.486], [5.671, 8.327, 2.007], [0.692, 2.385, 8.614], [9.5, 1.455, 1.923], [0.706, 3.009, 3.413], [10.958, 4.82, 5.611], [7.919, 8.262, 8.175], [6.086, 6.964, 10.192]]}}, "structure_relaxed_by_dft": {"cubic_cell_side_angstrom": 10.984, "positions_angstrom": {"B": [[1.537, 8.025, 5.06], [10.947, 9.683, 5.35], [10.364, 7.002, 3.983], [2.27, 8.927, 0.067], [2.536, 5.93, 4.928], [8.317, 8.209, 3.152], [1.625, 6.522, 0.342], [5.104, 0.094, 2.148], [2.806, 1.789, 4.731], [0.456, 9.085, 7.1], [9.101, 10.244, 6.868], [2.942, 3.718, 7.708], [9.573, 10.215, 3.432], [4.487, 5.823, 8.216], [7.708, 0.187, 8.631], [3.175, 7.701, 1.932], [2.067, 5.897, 8.2], [1.123, 7.876, 9.145], [0.05, 4.586, 10.289]], "N": [[4.02, 2.596, 4.732], [8.245, 9.967, 8.003], [4.282, 7.916, 2.891], [3.19, 5.105, 8.074], [10.129, 9.336, 6.497], [1.557, 7.775, 10.549], [0.909, 9.163, 8.47], [9.648, 4.987, 9.92], [4.503, 1.161, 2.499], [1.087, 6.71, 8.332], [2.538, 6.445, 1.525], [1.235, 9.169, 5.827], [2.773, 7.316, 5.184]], "O": [[9.124, 0.437, 6.129], [1.833, 2.057, 3.829], [3.94, 2.853, 7.472], [6.031, 3.436, 3.055], [3.236, 10.383, 7.759], [5.532, 7.37, 5.006], [9.403, 7.374, 3.071], [8.49, 9.43, 3.76], [5.741, 9.982, 1.816], [6.64, 1.981, 0.946], [0.919, 5.391, 10.983], [5.083, 0.766, 6.439], [1.379, 0.955, 8.912], [10.301, 2.103, 7.842], [7.065, 5.722, 10.433], [7.269, 0.323, 9.926], [10.828, 2.28, 2.291], [0.512, 3.332, 9.924], [2.518, 10.062, 10.33], [2.612, 0.746, 5.598], [6.172, 3.249, 6.396], [7.906, 4.901, 7.84], [9.557, 10.873, 2.247], [3.648, 3.733, 2.075], [4.175, 9.577, 5.274], [3.267, 5.321, 3.965], [8.346, 2.141, 2.87], [5.301, 5.919, 7.146], [9.151, 1.565, 0.351], [10.7, 10.313, 4.188], [2.837, 8.872, 1.305], [7.24, 7.781, 6.81], [8.045, 4.207, 1.282], [7.787, 1.394, 7.972], [1.54, 5.295, 5.624], [1.644, 3.282, 7.633], [7.636, 3.147, 9.911], [7.114, 7.858, 2.62], [9.167, 7.194, 8.378], [10.069, 5.967, 4.808], [1.17, 4.433, 2.712], [4.757, 6.425, 9.405], [8.628, 3.091, 6.061], [5.529, 7.634, 0.573], [10.872, 3.488, 4.807], [6.867, 8.116, 9.392], [10.366, 4.966, 7.153], [7.232, 5.434, 5.461], [0.612, 7.609, 4.074]], "Si": [[7.646, 1.718, 10.688], [9.353, 5.561, 8.3], [7.231, 3.017, 2.083], [8.132, 4.525, 10.651], [4.859, 2.373, 6.217], [7.476, 4.16, 6.438], [3.764, 10.785, 6.275], [6.357, 6.632, 6.127], [8.987, 1.811, 6.963], [4.17, 8.095, 4.591], [2.012, 10.443, 8.839], [4.532, 2.732, 3.063], [2.686, 4.976, 2.48], [5.693, 8.341, 2.017], [0.7, 2.391, 8.61], [9.505, 1.463, 1.935], [0.659, 3.066, 3.428], [10.951, 4.891, 5.639], [7.937, 8.263, 8.188], [6.08, 6.964, 10.205]]}}, "notes_on_the_results": {"known_limit": "Over the 6 cells of amorphous Si₅₂B₄₈ oxynitride with 21% N, 17 of the 112 B atoms have only two neighbours. The learned potential's fast quench often leaves such atoms, so boron's coordination here, and the properties that depend on it, needn't be a real glass's."}, "run_times": ["melt and quench on the learned potential PET-MAD-S 1.6 (with VASP's single points, to correct its pressure), 6 runs (99 to 101 atoms): 6,004 to 6,254 s each on 4 vCPUs (AMD EPYC).", "r²SCAN+rVV10 relaxation in VASP, 6 runs (99 to 101 atoms): 400 to 600 s each on 16 vCPUs (AMD EPYC).", "r²SCAN response to a field in VASP, 4 runs (99 to 101 atoms): 588 to 1,836 s each on 16 vCPUs (AMD EPYC, Intel Xeon).", "r²SCAN response to a field in VASP (again, by damped steps, as the Born charges had missed their sum rule), 3 runs (101 atoms): 1,194 to 2,516 s each on 16 vCPUs (AMD EPYC).", "r²SCAN+rVV10 force constants in VASP, 4 runs (99 to 101 atoms): 458 to 644 s each on 16 vCPUs (AMD EPYC).", "r²SCAN+rVV10 elastic constants in VASP, 6 runs (99 to 101 atoms): 647 to 1,406 s each on 16 vCPUs (AMD EPYC, Intel Xeon).", "HSE06 levels in VASP, 4 runs (99 to 101 atoms): 114 to 175 s each on 16 vCPUs (AMD EPYC, Intel Xeon).", "r²SCAN optical spectrum in VASP, 4 runs (99 to 101 atoms): 310 to 719 s each on 16 vCPUs (AMD EPYC, Intel Xeon)."]}